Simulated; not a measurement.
{"formula": "Pd7Pt4Cu", "space_group": "P-3m1", "property": "plasma frequency and Fermi velocity", "method": {"name": "r²SCAN", "program": "The DFT code and BoltzTraP2 26.3.1", "known_error": "In our tests on 28 metals, its plasma frequencies missed the measured ones by 13% in the median and were mostly too high, most of all in the magnets Fe and FeSn, at 1.7 and 2.6 times the measured."}, "notes": ["BoltzTraP2 interpolated the bands from 2459 irreducible k-points. The sums over the Fermi surface are at 300 K, without spin–orbit coupling. The plasma frequency is Drude's, unscreened. All electrons are taken to have one mean free path λ, which isn't calculated. Correlations that make electrons heavier are left out.", "These are the figures of the magnetic order that is given, and can change much with that order."], "caution": "The crystal's structure or ground state is in some doubt; see the notes after the results.", "structure": {"cell": {"a": 2.753, "c": 27.053}, "sites": [["Pd", "1a", 0, 0, 0], ["Pd", "2c", 0, 0, 0.2531], ["Pd", "2d", "1/3", "2/3", 0.1696], ["Pd", "2d", "1/3", "2/3", 0.4239], ["Pt", "2d", "1/3", "2/3", 0.6618], ["Pt", "2d", "1/3", "2/3", 0.9153], ["Cu", "1b", 0, 0, 0.5]], "relaxed_in": "r²SCAN", "starting_structure": "a calculated one from the Alexandria database"}, "values": {"plasma_frequency_eV": 6.34, "rms_fermi_velocity_1e5_m_per_s": 3.88, "resistivity_times_mean_free_path_1e-16_ohm_m2": 6.09, "lowest_plasma_frequency_eV": 4.83, "highest_plasma_frequency_eV": 6.98, "resistivity_times_mean_free_path_along_best_axis_1e-16_ohm_m2": 4.93, "resistivity_times_mean_free_path_along_worst_axis_1e-16_ohm_m2": 11.5, "spin_polarisation_of_current_percent": 6}, "ground_state": {"method": "r²SCAN", "program": "dft", "energy_above_hull_meV_per_atom": 23, "magnetic_order": "ferromagnetic", "kind_of_order_is_decided_in_this_method": false}, "notes_on_the_results": {"notes": ["The plasma frequency is 6.98 eV in the ab plane and 4.83 along c, with a root mean square of 6.34.", "The resistivity times λ is 4.93 × 10⁻¹⁶ Ω m² in the ab plane and 11.5 along c, with a harmonic mean of 6.09.", "The mean plasma frequency is 4.62 eV for the majority spin and 4.35 eV for the minority spin, which add in squares. In these sums the two spins have 0.52 and 0.99 states per eV and atom, with root-mean-square velocities of 4.81 and 3.29 × 10⁵ m/s. With one relaxation time, the current's spin polarisation is 6%, in favour of the majority spin.", "The remaining notes are on the crystal's structure and ground state.", "The magnetic order is undecided, since the lowest states are too close to rank with confidence. DFT often gives a metal weak moments that the real one lacks, so this one's may not be real.", "Spin–orbit coupling takes the ground state's largest spin moment from 0.33 to 0.21 μB."]}, "run_times": {"this_property": ["r²SCAN single point with band energies, 24 runs (12 atoms, 648 k-points, spin-polarised): from 23 s (bands at 61 k-points) to 70 s (bands at 273 k-points) on 16 vCPUs, summing to 16 min.", "BoltzTraP2, band interpolation and Boltzmann transport, 5 runs (12 atoms): from 33 s (55 bands, 61 irreducible k-points) to 90 s (55 bands, 2,459 irreducible k-points) on 4 vCPUs (Intel Xeon), summing to 4.9 min.", "Together these used 4.6 vCPU-hours."]}}